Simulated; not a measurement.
{"formula": "MoRh", "space_group": "Pmma", "property": "Bader charges", "method": {"name": "r²SCAN, with Bader's analysis of the density", "program": "our DFT code", "known_error": "In our tests on over 100 crystals, our DFT code's and VASP's mean charges of an element differed by 0.01 e in the median, and by about 0.3 e at most, in perchlorates, where our DFT code's match a calculation with all the electrons."}, "notes": ["A Bader charge is not an oxidation state: in a salt it's usually smaller, and in an alloy it also counts how the atoms share the space.", "Our own script averages the atoms' charges, and gives any maximum of the density on a bond between two like atoms of a non-metal or metalloid to those atoms.", "Electrons between the atoms, as in an electride, count as an atom's unless the density has a maximum there."], "structure": {"cell": {"a": 4.406, "b": 2.734, "c": 4.807}, "sites": [["Mo", "2e", 0.25, 0, 0.1709], ["Rh", "2f", 0.25, 0.5, 0.6738]], "relaxed_in": "r²SCAN", "starting_structure": "a calculated one from the Materials Project"}, "values": {"mean_charges_e": {"Mo": 0.67, "Rh": -0.67}, "mean_basin_volumes_Å3": {"Mo": 13.4, "Rh": 15.5}}, "ground_state": {"method": "r²SCAN", "program": "our DFT code", "energy_above_hull_meV_per_atom": 0, "magnetic_order": "none"}, "run_times": {"this_property": ["Our DFT code, r²SCAN single point with Bader charges (4 atoms, 3,520 k-points): 31 s on 4 vCPUs (Intel Xeon)."]}}